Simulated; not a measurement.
{"material": "amorphous SiO₂/largely crystalline HfO₂ with an oxide layer of 75% Al and 25% Ce", "family": "dipole layers between amorphous silica and largely crystalline hafnia", "design": {"dopant": "Al", "codopant": "Ce", "share": 25}, "added_cations_1e14_per_cm2": {"Al": 5.44, "Ce": 1.81}, "method": "Learned potentials made this structure. NEP89 quenched the two films, and PET-MAD relaxed them, and then, with every mass set to 25 u, melted the middle of the stack at 5000 K, held it at 3200 K for 4.5 ps, cooled it to 1400 K in 9 ps and then to 100 K, and relaxed it. r²SCAN at 500 eV (PAW, Γ point, dipole correction) then relaxed it for up to 12 steps, towards 0.12 eV/Å. Atoms tagged 0 stayed where the potentials put them, and those tagged 2 moved as one body. The undoped stacks' and crystalline oxides' values were calculated beforehand in the DFT code, with the same PAW files. A threshold shift is the vacuum step of a blank, which is the same stack with a layer of HfO₂, less this stack's.", "check_against_measurements": "This method missed its check: for six elements, differences between mean shifts were 0.32 V off, where 0.25 was allowed and predicting no change gives 0.44. That supports a large change's direction, and not its size. The other quantities are unchecked. Measured with Al alone, in other stacks: +40 mV for each 10¹⁴/cm² (Suarez-Segovia et al., IEEE Electron Device Letters), and +0.12 V for 0.56 nm of its oxide (Zheng et al., IEEE Transactions on Electron Devices, 2022). No measured shift was compared for Ce.", "limits": "There is no silicon channel, gate metal or fixed charge, and the layer was put at the interface by hand. The potentials have no explicit long-range electrostatics. PET-MAD's energies favour large dipoles more than r²SCAN's do, so it probably exaggerates differences between layers. The slab's free faces can set its gap. The melt's height is fixed by an assumed volume for each oxide, which the added thickness mostly repeats.", "note": "This is one small glass. Its step scatters from glass to glass by 0.6 to 1.2 V, depending on the layer, so only the mean of many is a prediction. A state's shares are as the DFT code divides it among the atoms, and another division would give other shares.", "zero_of_the_shifts": "The blank only adds HfO₂ to HfO₂, which should shift nothing, yet its vacuum step lies 0.26 ± 0.05 V from that of the stack with no layer, for an unknown cause. So the zero of these shifts is unsure by about that much, and those from the blank were mostly more negative than the measured ones. This layer's mean shift is negative from the blank and positive from the stack with no layer, so the calculation doesn't show which way it moves a threshold.", "threshold_shift_of_all_cells_V": {"mean": -0.021, "standard_error": 0.073, "cells": 122, "mean_from_the_stack_with_no_layer": 0.248}, "r2SCAN": {"vacuum_step_hafnia_less_silica_eV": -2.371, "slab_gap_eV": 1.969, "highest_filled_state_shares": {"O": 0.92, "Si": 0.02, "Hf": 0.01, "Ce": 0.04, "Al": 0.0}, "lowest_empty_state_shares": {"O": 0.03, "Si": 0.0, "Hf": 0.0, "Ce": 0.97, "Al": 0.0}, "threshold_shift_V": 0.69, "largest_force_left_eV_per_angstrom": 0.087, "dopants": {"Al": {"effective_coordination_number": 3.97, "oxygen_bond_angstrom": 1.766, "share_of_its_oxygens_on_Si": 0.32, "share_of_its_oxygens_on_Hf": 0.55}, "Ce": {"effective_coordination_number": 4.14, "oxygen_bond_angstrom": 2.194, "share_of_its_oxygens_on_Si": 0.55, "share_of_its_oxygens_on_Hf": 0.27}}, "Si_O_Si_bridges": 42, "oxygens_on_one_Si": 12, "O_O_bonds": 0}, "structure_from_the_learned_potentials": {"cell_angstrom": [10.5, 10.5, 29.0], "elements": "O O Si O O Si O Si Si O O O Si O O O O O O O O O O Si O O O O O Si Si O Si Si O O O O Si O O O O Si Si O Si Si Si O O Si Si O Si O O O Si O O O Si O Si O O Si O O O Si O O Hf O O O Hf O Hf O O O O O O Hf O O Hf O O O O O Hf O Hf O Hf O Hf O Hf Hf O Hf Hf Hf O Hf O O Hf O O Hf O Hf O Hf O O O O O O O O Hf Hf O Hf O O O O Hf O Hf O O O O O Ce O O O Al O O O O O Al O Al O Al Al O Al Ce", "tags": "101110010000011110111100011001100101111000100010100000101101001000011010121221211211122112111121122211222212222121212122112212211112111222211212111111111111111111111", "positions_angstrom": [[6.503, 7.166, 11.156], [4.267, 9.809, 8.875], [2.742, 1.398, 11.922], [10.391, 2.767, 13.826], [1.344, 0.901, 12.624], [1.011, 0.326, 6.827], [6.202, 9.382, 6.954], [7.756, 0.202, 12.057], [4.406, 6.244, 7.296], [1.91, 1.123, 5.726], [3.037, 5.492, 7.687], [6.726, 3.792, 5.266], [10.164, 8.204, 6.715], [1.209, 6.605, 9.988], [6.676, 0.044, 13.272], [4.015, 0.979, 12.763], [7.916, 3.517, 11.888], [7.624, 4.59, 7.685], [2.422, 8.761, 10.269], [8.101, 4.331, 19.923], [2.673, 3.015, 11.71], [2.739, 0.824, 10.392], [8.337, 10.475, 7.945], [10.288, 6.881, 9.256], [7.386, 8.302, 8.993], [1.756, 3.972, 9.425], [9.181, 0.815, 12.486], [5.408, 3.419, 7.548], [9.9, 5.67, 8.25], [2.384, 7.278, 10.889], [5.21, 6.507, 11.888], [10.489, 1.35, 7.533], [3.357, 1.663, 6.253], [1.381, 3.726, 11.006], [8.288, 2.269, 6.613], [0.131, 2.654, 11.148], [0.946, 4.948, 12.013], [3.786, 4.37, 16.309], [7.756, 7.938, 10.511], [9.252, 4.658, 5.763], [2.946, 2.609, 7.534], [0.332, 9.541, 6.102], [8.027, 9.247, 11.412], [2.288, 4.052, 7.862], [7.985, 3.82, 6.294], [8.599, 2.178, 9.249], [7.615, 2.651, 10.512], [4.647, 9.438, 7.334], [2.773, 10.069, 9.419], [0.233, 6.815, 6.08], [1.908, 10.267, 8.052], [6.268, 4.406, 8.538], [8.918, 1.454, 7.851], [4.84, 5.424, 5.93], [6.845, 4.06, 13.082], [10.433, 8.205, 8.329], [3.866, 6.535, 10.916], [6.464, 3.637, 9.904], [7.622, 9.087, 7.608], [9.14, 7.063, 10.414], [4.16, 0.255, 6.48], [5.475, 5.844, 8.505], [10.477, 1.791, 12.54], [4.175, 7.852, 7.086], [10.364, 5.351, 6.718], [8.543, 8.26, 6.555], [1.026, 4.237, 6.861], [2.561, 5.391, 16.113], [5.725, 5.064, 12.387], [4.233, 2.712, 5.336], [7.04, 1.212, 11.001], [5.255, 3.833, 5.952], [2.634, 6.37, 14.822], [6.692, 0.701, 23.673], [6.964, 2.595, 19.635], [6.695, 4.2, 23.683], [1.44, 0.699, 23.674], [9.884, 0.887, 16.18], [2.736, 9.441, 23.305], [0.344, 0.463, 19.744], [6.81, 5.871, 19.429], [9.462, 2.449, 21.914], [5.754, 0.828, 20.093], [9.248, 3.657, 16.437], [6.046, 2.736, 17.924], [9.133, 7.701, 23.726], [6.74, 5.947, 21.722], [0.426, 2.553, 15.729], [8.731, 2.145, 18.846], [6.736, 9.45, 21.716], [1.599, 5.896, 19.513], [0.631, 2.58, 17.971], [2.548, 9.574, 17.755], [7.994, 7.618, 19.344], [6.741, 2.457, 21.72], [2.819, 4.25, 19.36], [3.186, 10.462, 15.955], [1.488, 5.945, 21.722], [2.738, 2.444, 23.307], [6.692, 7.702, 23.675], [6.686, 9.302, 19.617], [9.956, 8.72, 17.408], [7.988, 9.447, 23.3], [4.208, 9.443, 21.914], [0.074, 0.698, 22.2], [7.989, 2.447, 23.304], [7.851, 10.227, 18.417], [7.989, 5.948, 23.307], [2.737, 5.942, 23.309], [0.074, 7.698, 22.201], [3.882, 7.695, 23.732], [4.162, 7.642, 18.172], [3.886, 4.193, 23.734], [10.389, 5.959, 18.41], [5.323, 7.695, 22.204], [1.211, 4.57, 15.74], [4.211, 5.945, 21.921], [9.599, 0.493, 18.016], [1.44, 7.694, 23.677], [0.077, 4.198, 22.204], [3.525, 2.024, 18.279], [1.754, 9.414, 19.621], [9.133, 0.695, 23.725], [9.46, 9.449, 21.908], [5.534, 7.598, 20.006], [3.881, 0.69, 23.727], [1.491, 2.454, 21.72], [2.524, 6.318, 17.525], [0.414, 4.109, 20.084], [6.078, 2.806, 13.691], [4.482, 3.908, 18.088], [5.328, 4.197, 22.208], [5.188, 5.904, 18.165], [1.83, 2.422, 19.539], [2.792, 7.612, 19.73], [4.213, 2.447, 21.92], [1.487, 9.446, 21.718], [9.136, 4.196, 23.727], [5.322, 0.695, 22.202], [0.268, 7.878, 20.022], [9.491, 4.06, 18.422], [1.444, 4.197, 23.682], [2.897, 0.541, 20.125], [9.461, 5.948, 21.918], [5.058, 0.447, 15.336], [2.118, 1.497, 15.612], [6.029, 8.857, 14.83], [4.808, 8.124, 16.336], [7.929, 8.695, 15.37], [5.548, 4.164, 20.06], [5.392, 1.26, 13.753], [0.217, 7.965, 14.4], [7.612, 4.847, 14.279], [4.794, 7.446, 13.191], [4.988, 9.59, 18.515], [9.365, 6.343, 15.617], [9.553, 8.102, 15.726], [3.055, 9.219, 14.526], [8.263, 5.027, 15.912], [1.989, 7.413, 12.454], [9.627, 7.547, 18.68], [3.1, 7.692, 13.779], [7.787, 5.336, 17.639], [4.294, 0.635, 19.051], [0.388, 6.011, 13.808]]}, "structure_after_r2SCAN": {"cell_angstrom": [10.5, 10.5, 29.0], "elements": "O O Si O O Si O Si Si O O O Si O O O O O O O O O O Si O O O O O Si Si O Si Si O O O O Si O O O O Si Si O Si Si Si O O Si Si O Si O O O Si O O O Si O Si O O Si O O O Si O O Hf O O O Hf O Hf O O O O O O Hf O O Hf O O O O O Hf O Hf O Hf O Hf O Hf Hf O Hf Hf Hf O Hf O O Hf O O Hf O Hf O Hf O O O O O O O O Hf Hf O Hf O O O O Hf O Hf O O O O O Ce O O O Al O O O O O Al O Al O Al Al O Al Ce", "tags": "101110010000011110111100011001100101111000100010100000101101001000011010121221211211122112111121122211222212222121212122112212211112111222211212111111111111111111111", "positions_angstrom": [[6.551, 6.821, 10.975], [4.267, 9.809, 8.875], [2.758, 1.328, 11.888], [10.244, 2.488, 13.534], [1.349, 0.693, 12.449], [1.011, 0.326, 6.827], [6.202, 9.382, 6.954], [7.671, 0.072, 11.942], [4.406, 6.244, 7.296], [1.91, 1.123, 5.726], [3.037, 5.492, 7.687], [6.726, 3.792, 5.266], [10.164, 8.204, 6.715], [1.23, 6.605, 9.935], [6.719, 0.035, 13.261], [4.018, 0.9, 12.752], [7.866, 3.354, 11.844], [7.624, 4.59, 7.685], [2.448, 8.777, 10.299], [8.113, 3.76, 19.602], [2.593, 2.953, 11.779], [2.818, 0.864, 10.33], [8.337, 10.475, 7.945], [10.288, 6.881, 9.256], [7.386, 8.302, 8.993], [1.802, 3.947, 9.417], [9.202, 0.54, 12.116], [5.408, 3.419, 7.548], [9.9, 5.67, 8.25], [2.422, 7.252, 10.812], [5.213, 6.33, 11.736], [10.489, 1.35, 7.533], [3.357, 1.663, 6.253], [1.351, 3.595, 10.927], [8.288, 2.269, 6.613], [0.177, 2.45, 10.927], [0.776, 4.828, 11.824], [3.815, 3.859, 15.904], [7.712, 7.798, 10.465], [9.252, 4.658, 5.763], [2.946, 2.609, 7.534], [0.332, 9.541, 6.102], [7.746, 9.028, 11.493], [2.288, 4.052, 7.862], [7.985, 3.82, 6.294], [8.599, 2.178, 9.249], [7.539, 2.548, 10.452], [4.647, 9.438, 7.334], [2.78, 10.071, 9.406], [0.233, 6.815, 6.08], [1.908, 10.267, 8.052], [6.268, 4.406, 8.538], [8.918, 1.454, 7.851], [4.84, 5.424, 5.93], [6.796, 3.938, 12.996], [10.433, 8.205, 8.329], [3.875, 6.456, 10.774], [6.419, 3.581, 9.878], [7.622, 9.087, 7.608], [9.161, 7.047, 10.423], [4.16, 0.255, 6.48], [5.475, 5.844, 8.505], [10.465, 1.533, 12.26], [4.175, 7.852, 7.086], [10.364, 5.351, 6.718], [8.543, 8.26, 6.555], [1.026, 4.237, 6.861], [2.619, 4.917, 15.741], [5.622, 4.877, 12.304], [4.233, 2.712, 5.336], [6.954, 1.086, 10.886], [5.255, 3.833, 5.952], [2.709, 6.032, 14.563], [6.739, 0.13, 23.287], [6.967, 1.992, 19.229], [6.742, 3.629, 23.296], [1.488, 0.128, 23.287], [9.944, 0.425, 15.807], [2.784, 8.87, 22.918], [0.375, -0.009, 19.439], [6.846, 5.316, 19.111], [9.51, 1.878, 21.528], [5.716, 0.259, 19.688], [9.286, 3.345, 16.108], [6.117, 2.236, 17.504], [9.181, 7.13, 23.339], [6.788, 5.376, 21.335], [0.351, 2.189, 15.368], [8.756, 1.687, 18.428], [6.784, 8.879, 21.33], [1.68, 5.366, 19.138], [0.646, 2.026, 17.611], [2.596, 9.36, 17.464], [8.041, 7.108, 18.991], [6.788, 1.886, 21.333], [2.864, 3.666, 18.956], [3.172, 10.429, 15.767], [1.536, 5.374, 21.335], [2.786, 1.873, 22.921], [6.74, 7.131, 23.288], [6.744, 8.762, 19.237], [10.078, 8.366, 17.229], [8.036, 8.876, 22.913], [4.256, 8.872, 21.528], [0.122, 0.127, 21.813], [8.037, 1.876, 22.917], [7.94, 9.819, 18.212], [8.036, 5.376, 22.92], [2.785, 5.371, 22.922], [0.121, 7.126, 21.814], [3.93, 7.124, 23.345], [4.284, 7.036, 17.778], [3.934, 3.622, 23.347], [10.473, 5.462, 18.075], [5.37, 7.124, 21.817], [1.222, 4.206, 15.369], [4.259, 5.374, 21.534], [9.687, 0.072, 17.672], [1.488, 7.123, 23.29], [0.125, 3.627, 21.818], [3.563, 1.397, 17.805], [1.75, 8.893, 19.248], [9.181, 0.124, 23.338], [9.508, 8.878, 21.522], [5.573, 7.034, 19.632], [3.929, 0.118, 23.34], [1.539, 1.883, 21.334], [2.605, 5.779, 17.184], [0.473, 3.557, 19.706], [6.061, 2.731, 13.724], [4.518, 3.343, 17.672], [5.375, 3.626, 21.821], [5.247, 5.292, 17.825], [1.863, 1.86, 19.174], [2.832, 7.131, 19.291], [4.261, 1.876, 21.534], [1.534, 8.874, 21.331], [9.184, 3.625, 23.341], [5.37, 0.124, 21.815], [0.315, 7.324, 19.685], [9.506, 3.582, 18.126], [1.492, 3.626, 23.295], [2.929, 0.006, 19.804], [9.509, 5.376, 21.531], [5.081, 0.298, 15.281], [2.142, 1.375, 15.155], [6.018, 8.702, 14.704], [5.017, 7.38, 15.967], [7.937, 8.478, 15.253], [5.573, 3.559, 19.678], [5.41, 1.175, 13.732], [0.224, 7.83, 14.212], [7.631, 4.786, 14.095], [4.875, 7.326, 13.01], [5.081, 9.001, 18.065], [9.446, 6.14, 15.508], [9.571, 7.902, 15.524], [3.276, 8.947, 14.524], [8.354, 4.79, 15.679], [2.06, 7.268, 12.388], [9.676, 7.035, 18.342], [3.217, 7.46, 13.693], [7.867, 4.925, 17.39], [4.248, -0.027, 18.642], [0.431, 5.871, 13.636]]}, "run_times": ["melt and quench of 2 cells with the learned potential PET-MAD, 64 runs (165 atoms): 2,062 to 5,563 s each on 4 vCPUs (AMD EPYC, Intel Xeon).", "r²SCAN relaxation, 128 runs (165 atoms): 349 to 7,947 s each on 16 vCPUs (AMD EPYC, Intel Xeon).", "HSE06 single point, 4 runs (165 atoms): 695 to 924 s each on 16 vCPUs (AMD EPYC)."]}